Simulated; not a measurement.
{"formula": "Rb3BaBi(P2O7)2", "space_group": "P2_1", "property": "band gap", "method": {"name": "HSE06, without phonons or spin–orbit coupling, but for the values that name the coupling", "program": "dft", "known_error": "In our tests on 56 compounds of Tl, Pb or Bi, HSE06 without spin–orbit coupling missed the measured gap by 0.5 eV on average, and was usually too wide."}, "notes": ["The change that spin–orbit coupling makes to the gap is from HSE06 made self-consistent with it.", "HSE06's band edges weren't searched for again with the coupling, so its gap with that may really be narrower.", "In our tests on 16 gaps under 4 eV, HSE06 with the coupling was 0.2 eV narrower than measured on average, and it can be 1 eV narrower in an ionic crystal.", "Coordinates of k are in the reciprocal axes of the conventional cell."], "caution": "The crystal's structure or ground state is in some doubt; see the notes after the results.", "structure": {"cell": {"a": 8.928, "b": 9.922, "c": 9.114, "beta": 106.67}, "sites": [["Rb", "2a", 0.0164, 0, 0.2389], ["Rb", "2a", 0.1852, 0.052, 0.7967], ["Rb", "2a", 0.3219, 0.661, 0.1907], ["Ba", "2a", 0.2552, 0.3268, 0.4782], ["Bi", "2a", 0.5014, 0.6379, 0.7731], ["P", "2a", 0.1265, 0.3092, 0.0889], ["P", "2a", 0.178, 0.7068, 0.5615], ["P", "2a", 0.368, 0.3694, 0.9334], ["P", "2a", 0.3807, 0.93, 0.5228], ["O", "2a", -0.0037, 0.7608, 0.0506], ["O", "2a", 0.0036, 0.6903, 0.5092], ["O", "2a", 0.0765, 0.4019, 0.1972], ["O", "2a", 0.2106, 0.8585, 0.507], ["O", "2a", 0.2285, 0.193, 0.1785], ["O", "2a", 0.2466, 0.7062, 0.7381], ["O", "2a", 0.248, 0.4073, 0.0293], ["O", "2a", 0.2721, 0.6087, 0.4948], ["O", "2a", 0.2743, 0.3526, 0.7686], ["O", "2a", 0.3578, 0.0752, 0.5603], ["O", "2a", 0.4175, 0.9098, 0.3714], ["O", "2a", 0.4497, 0.2386, 0.0016], ["O", "2a", 0.484, 0.4855, 0.9608], ["O", "2a", 0.4999, 0.3553, 0.3468]], "relaxed_in": "r²SCAN", "starting_structure": "a measured one from the Crystallography Open Database"}, "values": {"band_gap_eV": 6.36, "gap_type": "indirect", "valence_top_at": "zone-boundary point k = (0, 0, 0.5)", "conduction_bottom_at": "zone-boundary point k = (0.5, 0, 0)", "least_direct_gap_eV": 6.43, "least_direct_gap_at": "zone-boundary point k = (0.5, 0, 0)", "band_gap_with_spin_orbit_eV": 5.15, "least_direct_gap_with_spin_orbit_eV": 5.18}, "ground_state": {"method": "r²SCAN", "program": "dft", "energy_above_hull_meV_per_atom": 0, "band_gap_eV": 5.44, "band_gap_with_spin_orbit_eV": 4.23, "magnetic_order": "none"}, "notes_on_the_results": {"notes": ["The remaining notes are on the crystal's structure and ground state.", "The ground state's band edges weren't searched for again with spin–orbit coupling, so its gap with that may be too wide."]}, "run_times": {"this_property": ["HSE06 single point with band energies (46 atoms, 8 k-points, bands at 4 k-points): 84 s on 32 vCPUs (Intel Xeon).", "HSE06 single point with band energies (46 atoms, 6 k-points, bands at 3 k-points): 44 s on 16 vCPUs (AMD EPYC).", "HSE06+SOC single point with band energies (46 atoms, 6 k-points, bands at 3 k-points): 12 min on 32 vCPUs (Intel Xeon).", "Together these used 7.2 vCPU-hours."]}}